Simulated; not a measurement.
{"molecule": "PH2(NiPr2)", "what": "The cross section and rate for the ionisation of (diisopropylamino)phosphine by electrons, with its polarisability, in the gas", "formula": "C6H16NP", "ligands": {"NiPr2": "diisopropylamido"}, "about": "Each species is calculated as one molecule in vacuum, in its lowest form found. Molecules are chosen to fill series, and some have never been made.", "series": ["The ions of MH2(NiPr2), in the gas", "The ions of P(NiPr2)X2, in the gas", "The ions of PH2X, in the gas"], "method": {"structure": "The lowest form found of the neutral, a singlet, from starts that the learned potential OrbMol-v2 proposed. It was relaxed in ωB97X-D3(BJ), in PySCF.", "cross_section": "The binary-encounter-Bethe (BEB) model of Kim and Rudd (Phys. Rev. A 50, 3954), a formula with no fitted constant, on the binding and kinetic energies of Hartree–Fock orbitals from PySCF 2.15.1. Those are in def2-TZVP. The level with the largest share (99%) of the orbital that ωB97X-D3(BJ)'s ion lacks is moved to ωB97M-V's vertical ionisation energy, as is any that lies above that, and the others keep Hartree–Fock's energies, which are often too deep. The rates depend strongly on those levels, so they're rougher than the peak. It's the total over all the ions that a collision gives, but leaves out excitation followed by autoionisation. Orbitals of like energies are listed together. Atoms beyond Ne have that basis uncontracted, and SBKJC core potentials, after Huo and Kim (Chem. Phys. Lett. 319, 576). Ionisation from those cores is left out.", "on_G₀W₀'s_levels": "The same sum, on ωB97X-D3(BJ)'s orbitals in that basis, with their binding energies from PySCF's G₀W₀ (density-fitted, by analytic continuation), and with no level moved. Each estimates a band of the photoelectron spectrum, without spin–orbit coupling, though beyond about 20 eV a real band often breaks up into satellites. Levels that DFT puts deeper than 40 eV only keep DFT's energies, and are marked so. A level's make-up is Löwdin's, in the free atoms' orbitals.", "dipole_and_polarisability": "ωB97M-V without its VV10 term, in PySCF, with all electrons in x2c-TZVPPall and diffuse functions. The polarisability is the electronic part alone, from the dipole in small static fields."}, "checks_against_measurements": ["On 13 measured peak cross sections of main-group molecules (etchants, CO2 and halides of Si, Ga, Ge and Sn), BEB on Hartree–Fock's levels is off by a mean of 1.54 Å² (20.6%), and it misses the limits that were set beforehand (20% in values, 50% in their differences, and 85% of those with the right sign). Its mean signed error is -9.8%, and its largest is 3.71 Å². Its differences between related molecules are 38% off, and 10 of the 11 that are clearly not zero have the right sign. On those 13, BEB on G₀W₀'s levels is off by 22.7%, and misses the limits too. On 7 more (alcohols, oxides of nitrogen and C2H2), which are too few to judge, the two are off by 12.5% and 20.6%, or 16.1% and 19.5% with a rough value for SiMe4.", "The rates, and the cross sections away from the peak, aren't checked.", "On 240 measured photoelectron bands up to 20 eV, of 50 small closed-shell molecules with no metal (matched in order), G₀W₀ is off by a mean of 0.24 eV (1.6%) and at most 1.0 eV, which passes the limit of 3% that was set beforehand. On 58 measured first bands of closed shells, many with heavy atoms, G₀W₀ is off by a mean of 0.15 eV (1.3%) and at most 0.5 eV, which passes the limit of 3% that was set beforehand. Radicals' aren't checked.", "On 16 measured polarisabilities (of hydrides, halides, three metallocenes and OsO4), ωB97M-V is off by a mean of 0.31 Å³ (3.6%), which passes the limit of 6% that was set beforehand, as do its trends. It had no case like this one, so this counts as unchecked."], "vertical_ionisation_energy_eV": {"ωB97M-V": 8.13, "PBE0-D3(BJ)": 7.95, "r²SCAN-D4": 7.85, "B2GP-PLYP-D3(BJ)": 8.1, "CCSD(T)": 8.19}, "Hartree–Fock_orbitals_[binding_eV,kinetic_eV,electrons]": [[9.5, 44.2, 2, "moved to the ionisation energy"], [9.6, 17.9, 2], [12.4, 33.5, 2], [12.9, 34.1, 4], [13.4, 26.6, 2], [13.8, 32.9, 2], [13.9, 26.9, 2], [14.5, 28.8, 4], [14.9, 24.3, 2], [15.2, 28.0, 2], [16.0, 26.7, 4], [16.5, 28.4, 2], [17.3, 28.1, 2], [17.9, 26.3, 2], [19.6, 31.1, 2], [22.2, 33.7, 2], [23.0, 24.6, 2], [25.3, 34.9, 4], [27.3, 36.7, 2], [28.9, 36.2, 2], [33.2, 43.4, 2], [305.6, 435.9, 12], [422.9, 601.8, 2]], "BEB_cross_section_Å²": {"10 eV": 0.4, "12 eV": 1.14, "15 eV": 2.9, "20 eV": 7.69, "30 eV": 14.9, "50 eV": 20.9, "70 eV": 22.1, "100 eV": 21.4, "200 eV": 16.9, "500 eV": 9.81, "1000 eV": 5.92}, "its_peak": {"eV": 73, "Å²": 22.1}, "BEB_rate_coefficient_for_Maxwellian_electrons_m³_per_s": {"kT = 2 eV": {"value": 6.5e-16, "with_the_methods'_highest_and_lowest_ionisation_energies": [6.4e-16, 7.2e-16]}, "kT = 3 eV": {"value": 4.6e-15, "with_the_methods'_highest_and_lowest_ionisation_energies": [4.6e-15, 4.9e-15]}, "kT = 5 eV": {"value": 2.9e-14, "with_the_methods'_highest_and_lowest_ionisation_energies": [2.9e-14, 3e-14]}, "kT = 10 eV": {"value": 1.5e-13, "with_the_methods'_highest_and_lowest_ionisation_energies": [1.5e-13, 1.5e-13]}}, "on_G₀W₀'s_levels": {"G₀W₀_levels_[binding_eV,kinetic_eV,electrons,make-up]": [[8.4, 45.4, 2, "65% N 2p"], [9.4, 18.5, 2, "71% P 3p"], [11.6, 34.0, 2, "48% C 2p, 38% H 1s"], [12.1, 34.5, 4, "63% C 2p, 30% H 1s"], [12.6, 28.4, 2, "49% C 2p, 36% H 1s"], [12.9, 33.7, 2, "51% C 2p, 30% H 1s"], [13.1, 26.4, 2, "41% H 1s, 38% C 2p"], [13.7, 29.5, 4, "54% C 2p, 35% H 1s"], [14.0, 24.3, 2, "47% C 2p, 39% H 1s"], [14.3, 28.6, 2, "69% C 2p, 27% H 1s"], [15.0, 27.7, 6, "57% C 2p, 25% H 1s"], [15.9, 28.9, 2, "50% C 2p, 22% H 1s"], [16.5, 27.1, 2, "58% C 2p, 21% H 1s"], [17.7, 32.6, 2, "33% C 2p, 31% H 1s"], [19.9, 35.2, 2, "28% C 2s, 28% H 1s"], [20.5, 24.3, 2, "27% P 3s, 25% H 1s"], [22.4, 35.7, 4, "48% C 2s, 33% H 1s"], [23.7, 36.7, 2, "39% C 2s, 21% H 1s"], [25.0, 37.1, 2, "61% C 2s, 21% H 1s"], [28.1, 43.7, 2, "40% N 2s, 28% C 2s"], [279.7, 435.5, 12, "99% C 1s", "DFT's"], [391.9, 601.3, 2, "100% N 1s", "DFT's"]], "BEB_cross_section_Å²": {"10 eV": 0.37, "12 eV": 1.14, "15 eV": 3.59, "20 eV": 9.2, "30 eV": 17.3, "50 eV": 23.5, "70 eV": 24.6, "100 eV": 23.7, "200 eV": 18.4, "500 eV": 10.7, "1000 eV": 6.41}, "its_peak": {"eV": 70, "Å²": 24.6}, "BEB_rate_coefficient_for_Maxwellian_electrons_m³_per_s": {"kT = 2 eV": 7e-16, "kT = 3 eV": 5.3e-15, "kT = 5 eV": 3.4e-14, "kT = 10 eV": 1.7e-13}, "agreement": "Its first level, at 8.44 eV, is 4% above ωB97M-V's vertical ionisation energy. Its peak is 11% above that on Hartree–Fock's levels, and its rate at kT = 3 eV is 15% above theirs."}, "in_ωB97M-V": {"dipole_moment_D": 1.5, "mean_polarisability_Å³": 16.4}, "atoms_in_ωB97X-D3(BJ)_Å": "P 0.000 0.000 0.000; H 0.064 0.837 -1.151; H 1.383 -0.329 -0.084; C -0.587 -1.226 -3.065; C -0.377 -2.090 -1.819; C 1.044 -2.656 -1.757; N -0.751 -1.388 -0.584; C -1.876 -1.928 0.193; C -3.194 -1.878 -0.586; C -1.583 -3.330 0.736; H -1.616 -0.840 -3.103; H -0.400 -1.813 -3.978; H 0.102 -0.366 -3.075; H -1.063 -2.947 -1.901; H 1.173 -3.286 -0.864; H 1.256 -3.266 -2.649; H 1.793 -1.850 -1.718; H -1.980 -1.254 1.059; H -3.407 -0.852 -0.921; H -3.166 -2.530 -1.475; H -4.031 -2.218 0.045; H -2.409 -3.678 1.376; H -0.659 -3.326 1.334; H -1.463 -4.065 -0.076", "run_times": ["ωB97X-D3(BJ) relaxations of a neutral species, with its vibrations, and its single points in four functionals and with spin–orbit coupling, and its ions at that structure, its Hartree–Fock orbitals and its dipole in small fields, in PySCF (24 atoms): 1,071 s on 8 vCPUs (AMD EPYC).", "ωB97X-D3(BJ) single points of a neutral and its cation, with the neutral's Hartree–Fock orbitals and G0W0 levels, in PySCF (24 atoms): 218 s on 8 vCPUs (AMD EPYC)."]}